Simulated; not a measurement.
{"formula": "Na2SrMnV2O8", "space_group": "P2_1/c", "property": "magnetic ground state among collinear orders", "method": {"name": "r²SCAN+U (U = 1.7 eV on Mn and 1 eV on V)", "program": "dft", "known_error": "On oxides and halides with a U in our tests, it told rightly whether a magnet has a net moment or is an antiferromagnet in 158 of 184, missed measured ordered moments by 0.3 μB on average, and gave an order to 10 of 11 that really have none. Its competing phases and elements may have used any of our builds. Put on one zero, their energies agreed within 0.13 meV per atom in nine of ten, but about one magnetic run in fifty ended in another state."}, "notes": ["The moments are spins alone, and a site's is that within a sphere whose radius is about 0.4 of its atom's shortest bond.", "A label such as Mn1 counts that element's sites, in the structure's order.", "In our tests on oxides of divalent Mn or Ni, the gap in r²SCAN with a U was mostly too narrow, by up to 1.8 eV."], "caution": "Some of these results are doubtful; see the notes after them.", "structure": {"cell": {"a": 13.763, "b": 5.542, "c": 9.631, "beta": 90.06}, "sites": [["Na", "4e", 0.084, 0.0308, 0.3182], ["Na", "4e", 0.415, 0.5282, 0.1489], ["Sr", "4e", 0.2493, 0.567, 0.4582], ["Mn", "2a", 0, 0, 0], ["Mn", "2b", 0.5, 0, 0], ["V", "4e", 0.1363, 0.0215, 0.6467], ["V", "4e", 0.3632, 0.0387, 0.3159], ["O", "4e", 0.0733, 0.0155, 0.8011], ["O", "4e", 0.0852, 0.6853, 0.0352], ["O", "4e", 0.1244, 0.1888, 0.0823], ["O", "4e", 0.246, 0.0223, 0.3639], ["O", "4e", 0.2515, 0.5604, 0.1831], ["O", "4e", 0.3801, 0.0009, 0.1395], ["O", "4e", 0.4091, 0.1849, 0.8626], ["O", "4e", 0.4263, 0.6784, 0.9074]], "relaxed_in": "r²SCAN+U (U = 1.7 eV on Mn and 1 eV on V)", "starting_structure": "a measured one from the Crystallography Open Database"}, "values": {"magnetic_order": "ferromagnetic", "kind_of_order_is_decided_in_this_method": false, "net_moment_μB_per_formula_unit": 5.0, "magnetisation_T": 0.32, "site_moments_μB": {"Mn1": 4.17, "Mn2": 4.13, "V1": 0.08, "V2": 0.08}}, "ground_state": {"method": "r²SCAN+U", "program": "dft", "energy_above_hull_meV_per_atom": 0}, "notes_on_the_results": {"notes": ["The lowest orders that were compared lie within 1 meV per magnetic atom of each other, so in this method the crystal would order only below about 10 K, if at all, unless other pairs of spins couple more strongly.", "The magnetic order is undecided, since the lowest states are too close to rank with confidence. One of them has opposed spins and no net moment, and the values are for another.", "This is the lowest state found from 16 collinear starts. With the full k-points, and relaxed only where that promised a gain, the best other state, in which the share of pairs that are opposed is none of Mn1–Mn1 at 5.55 Å and all of Mn1–Mn2 at 6.88 Å, lies within 0.1 meV per Mn of it."]}}